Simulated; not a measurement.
{"material": "amorphous In₅₄Sn₂₄Zn₁₄Si₈ oxide", "nominal_atomic_percent": {"In": 20.85, "O": 61.39, "Si": 3.09, "Sn": 9.27, "Zn": 5.41}, "how_its_cells_were_made": "The learned potential PET-MAD-S 1.6 cooled 6 melts of about 98 atoms (starting temperature 3600 to 3900 K) at 80 to 86 K/ps, with its pressure corrected to DFT's, to 45% of their starting temperature, and then to 300 K in a few ps. VASP, in r²SCAN+rVV10 without spin, then relaxed each glass's atoms and volume at 0 K. Springs kept the hot anions from pairing. So fast a quench leaves more disorder than a real glass has, and the composition may really crystallise or unmix.", "cell": "Number 4 of 6. One cell's values scatter about the glass's.", "atoms_in_the_cell": {"In": 22, "O": 62, "Si": 3, "Sn": 9, "Zn": 5}, "structure": {"method": "A learned potential's quench, last relaxed in r²SCAN+rVV10 by our DFT code.", "cubic_cell_side_angstrom": 10.965, "positions_angstrom": {"In": [[8.18, 4.0, 6.6], [5.31, 8.24, 2.88], [0.62, 8.99, 8.39], [4.35, 3.91, 6.94], [2.35, 3.56, 9.43], [8.68, 9.43, 3.7], [9.81, 1.59, 8.97], [1.51, 3.47, 1.75], [10.2, 3.69, 3.88], [4.81, 5.37, 1.05], [4.44, 1.98, 1.05], [0.72, 9.67, 2.46], [6.61, 10.04, 9.05], [1.99, 6.38, 3.33], [0.29, 0.31, 5.48], [1.88, 6.11, 7.55], [7.36, 4.84, 2.8], [5.59, 10.23, 5.77], [9.92, 5.76, 8.84], [6.61, 1.84, 4.15], [3.28, 0.26, 7.77], [9.7, 9.43, 10.91]], "O": [[10.92, 7.0, 7.38], [3.7, 5.22, 2.96], [7.46, 0.07, 5.04], [0.66, 2.33, 4.87], [5.84, 0.89, 10.46], [10.22, 10.4, 9.14], [6.96, 9.42, 2.71], [2.42, 7.71, 8.89], [10.95, 0.12, 0.91], [0.86, 9.52, 6.42], [8.18, 5.97, 7.31], [8.57, 0.43, 1.95], [5.97, 8.23, 5.07], [6.75, 4.2, 0.87], [7.64, 9.59, 10.78], [0.93, 1.98, 8.47], [4.8, 0.88, 4.72], [1.85, 8.85, 0.77], [3.6, 3.39, 5.01], [7.63, 9.35, 7.35], [2.04, 4.07, 7.19], [6.98, 3.76, 9.24], [1.07, 5.36, 9.51], [7.8, 0.95, 8.47], [9.9, 1.35, 6.71], [10.47, 2.4, 2.24], [1.14, 2.75, 10.9], [10.29, 4.68, 5.76], [2.04, 10.58, 3.96], [6.01, 1.34, 2.2], [5.69, 3.67, 3.39], [3.62, 6.83, 0.08], [8.12, 3.33, 4.5], [6.31, 2.95, 6.8], [5.39, 0.23, 7.71], [2.6, 6.88, 5.76], [1.11, 4.53, 3.44], [10.72, 7.75, 10.03], [4.06, 2.43, 8.5], [0.99, 6.14, 1.4], [0.69, 7.86, 4.08], [9.28, 5.38, 2.91], [10.34, 10.52, 3.85], [8.78, 7.79, 5.06], [3.82, 5.35, 8.4], [4.82, 9.0, 9.57], [9.88, 8.55, 1.86], [6.06, 6.06, 10.25], [8.68, 5.52, 10.45], [6.08, 6.43, 2.35], [9.22, 1.9, 10.88], [3.71, 9.49, 6.36], [4.92, 9.66, 1.3], [3.67, 3.78, 0.32], [2.94, 2.18, 2.6], [3.35, 8.08, 3.51], [5.1, 5.34, 5.38], [5.63, 7.32, 7.52], [3.07, 0.64, 0.33], [2.17, 10.35, 9.27], [9.73, 3.66, 8.07], [2.27, 1.13, 6.26]], "Si": [[4.49, 4.45, 4.14], [9.78, 1.3, 1.28], [7.21, 4.86, 10.4]], "Sn": [[2.91, 1.52, 4.43], [4.61, 7.01, 9.21], [6.11, 2.03, 8.71], [0.37, 3.06, 6.78], [1.58, 7.0, 10.69], [3.47, 9.73, 10.9], [6.75, 10.76, 1.21], [7.38, 7.58, 6.48], [2.27, 8.84, 5.12]], "Zn": [[8.34, 0.2, 6.74], [10.1, 6.64, 1.82], [4.51, 7.15, 5.91], [1.31, 0.86, 10.45], [10.39, 6.78, 5.48]]}}, "density": {"method": "The volume that VASP's r²SCAN+rVV10 gave after the learned potential's quench.", "known_error": "It was 4% from the measured density (root mean square) in 45 oxide glasses and dense films.", "g_per_cm3": 6.29}, "thermal_conductivity": {"method": "Calculated by the harmonic theory of Allen and Feldman, in r²SCAN+rVV10 without spin, by our plane-wave PAW DFT code. That relaxed the cell's atoms again at its volume, to 0.003 eV/Å, and found its force constants by perturbation theory, at 500 eV and Γ. They were interpolated to 4×4×4 wavevectors, with the long-ranged forces of the Born charges. A mode's diffusivity sums its couplings to the others by the heat flux, and we gave that sum's delta function a Gaussian's standard deviation of 1 meV, which is four spacings of the lower half of the modes. The modes have Bose–Einstein statistics, and the structure is frozen at every temperature. Anharmonicity, the long free paths of sound waves, any electrons' heat and a film's interfaces are left out.", "known_error": "It usually reads low, and it failed its check on films. For about 55 bulk oxide glasses at room temperature, it gave a median 0.8 of the measured value, and 0.65 to 1.1 for eight in ten. About a quarter of those were measured as diffusivities, which we multiplied by our own heat capacities. For 19 oxide and nitride films the median was 0.8 too, but that range was 0.5 to 1.6, and it predicted the changes between one laboratory's films no better than assuming none. In–Zn and In–Ga–Zn oxides read 0.45 to 0.75, and no oxide of Hf or Zr could be checked. Other temperatures are nearly unchecked, and the cold values can be much lower still, as Si₃N₄'s was at 100 K.", "at_300_k_w_per_m_k": 0.708, "along_x_y_and_z_at_300_k_w_per_m_k": [0.718, 0.681, 0.723], "by_temperature_w_per_m_k": {"100 K": 0.416, "150 K": 0.536, "200 K": 0.616, "250 K": 0.67, "300 K": 0.708, "400 K": 0.752, "500 K": 0.776, "600 K": 0.791}}, "dielectric_response": {"method": "Perturbation theory in r²SCAN+rVV10 by our DFT code, on a shifted 2×2×2 mesh, with the ions' part from the harmonic modes at Γ. One soft mode can dominate that part in a cell.", "known_error": "These weren't themselves checked against measurements. In 356 oxide cells both constants were a median 2% above those of a method in VASP, whose static constant erred by about 25% against measured oxides. That one was 1.6 to 1.8 times too high for five of nine films with much La or Zr, and only 0.4 to 0.6 of the four highest measured constants, those of Nb₂O₅, SrTa₂O₆, LaLuO₃ and a bismuth borate.", "electronic_dielectric_constant": 4.14, "static_dielectric_constant": 15.2, "mean_born_charges_e": {"In": 3.27, "O": -2.07, "Si": 3.32, "Sn": 3.98, "Zn": 2.18}}, "run_times": ["r²SCAN+rVV10 relaxation, perturbation theory with a field and Allen–Feldman sums in our DFT code (101 atoms): 660 s on 16 vCPUs (AMD EPYC)."]}